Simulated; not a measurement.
{"series": "Crystals of M(C5H4SiMe3)3 (C5H4SiMe3 is C[Si](C)(C)c1cc[cH-]c1)", "what_changes": "the metal M, or the crystal's form", "about": "These values are gathered from the members' own records, and the series may have further members that aren't given here. A pair of members is compared in the methods that have both. The methods disagree on it if two put it in opposite orders, each by more than any stated margin, and it's otherwise too close to tell if one is within that margin. Signs are counted likewise. A percentage is null where the mean size is within the margin. Agreement between methods doesn't show that they're right.", "quantities": [{"quantity": "the static energy of sublimation, in kJ/mol", "methods_and_checks": ["Plane-wave PAW DFT in VASP 6.6.1, at 520 eV, without spin–orbit coupling. rev-vdW-DF2 relaxed the crystal, with its cell and in its starting symmetry unless a mode at Γ proved clearly unstable, and the free molecule. r²SCAN-D4, r²SCAN+rVV10 and, in all but the dearest crystals, PBE0-D4 are single points on those structures. The compound is taken to stay this crystal and to evaporate whole: melting, other crystal forms, the loss of a ligand and decomposition weren't calculated, so a value doesn't show that it can be sublimed. In a check against measurements, rev-vdW-DF2 met our marks for enthalpies and temperatures, but missed our mark for changes between like compounds. They're mostly halides, carbonyls, cyclopentadienyls and β-diketonates, with no amide or alkoxide. Some vibrations, single points and gases' shapes were redone after its first scores. On 69 measured crystals the enthalpy's mean error was 13% in rev-vdW-DF2, 13% in r²SCAN-D4, 19% in r²SCAN+rVV10 and 11% in PBE0-D4, with biases of +8%, +3%, +17% and +3%. Part of that is the measurements', as two of one compound differ by 13% on average, in the 39 that have several. In rev-vdW-DF2 the change between 92 like pairs was off by 14 kJ/mol (81% of its mean size), with the right sign in 40 of the 53 changes of 10 kJ/mol or more. On 29, the kelvins at which a measured pressure is reached were off by 8%, 12%, 8% and 12%, in that order of methods, and the pressures by a mean 1.0, 1.6, 1.0 and 1.7 powers of ten. For the 16 metal-organics, hypothetical packings included, log10 of the calculated pressure over the measured one averaged +1.2, +1.9, +0.1 and +2.4, and 9 M(acac)3's entropies of sublimation were 12 to 20% too high, which r²SCAN+rVV10's high enthalpies offset. Hypothetical packings were off by 24% in 25 enthalpies and 15% in 6 temperatures, in rev-vdW-DF2. The worst temperature, ZrBr4's, was off by -44%."], "members": [{"member": "Sc(C5H4SiMe3)3 in Pbca, hypothetical, packed as its analogue in COD 4080715", "rev-vdW-DF2": 150.6, "r²SCAN-D4": 128.4, "r²SCAN+rVV10": 149.1, "PBE0-D4": 127.7}, {"member": "Y(C5H4SiMe3)3 in Pbca, COD 4106941", "rev-vdW-DF2": 156.6, "r²SCAN-D4": 132.7, "r²SCAN+rVV10": 154.6, "PBE0-D4": 133.0}, {"member": "La(C5H4SiMe3)3 in Pbca, COD 4080712", "rev-vdW-DF2": 151.0, "r²SCAN-D4": 127.7, "r²SCAN+rVV10": 147.1, "PBE0-D4": 132.1}, {"member": "Pr(C5H4SiMe3)3 in Pbca, COD 4120018", "rev-vdW-DF2": 152.2, "r²SCAN-D4": 128.1, "r²SCAN+rVV10": 148.5, "PBE0-D4": 132.2}, {"member": "Nd(C5H4SiMe3)3 in Pbca, COD 4105066", "rev-vdW-DF2": 153.0, "r²SCAN-D4": 128.9, "r²SCAN+rVV10": 149.5, "PBE0-D4": 132.8}, {"member": "Sm(C5H4SiMe3)3 in Pbca, COD 1554158", "rev-vdW-DF2": 152.9, "r²SCAN-D4": 130.3, "r²SCAN+rVV10": 151.9, "PBE0-D4": 130.4}, {"member": "Gd(C5H4SiMe3)3 in Pbca, COD 4120019", "rev-vdW-DF2": 156.5, "r²SCAN-D4": 133.1, "r²SCAN+rVV10": 154.5, "PBE0-D4": 134.0}, {"member": "Tb(C5H4SiMe3)3 in Pbca, COD 4120020", "rev-vdW-DF2": 156.6, "r²SCAN-D4": 132.7, "r²SCAN+rVV10": 154.6, "PBE0-D4": 133.7}, {"member": "Ho(C5H4SiMe3)3 in Pbca, COD 4117969", "rev-vdW-DF2": 156.7, "r²SCAN-D4": 132.5, "r²SCAN+rVV10": 154.9, "PBE0-D4": 132.9}, {"member": "Er(C5H4SiMe3)3 in Pbca, COD 4117972", "rev-vdW-DF2": 156.7, "r²SCAN-D4": 132.3, "r²SCAN+rVV10": 154.9, "PBE0-D4": 132.5}, {"member": "Lu(C5H4SiMe3)3 in Pbca, COD 4080715", "rev-vdW-DF2": 153.0, "r²SCAN-D4": 128.7, "r²SCAN+rVV10": 151.3, "PBE0-D4": 128.1}], "agreement": {"margin": 2.0, "all methods": {"on_each_member's_sign": {"agree": 11, "disagree": 0}, "on_each_pair's_order": {"agree": 14, "disagree": 3, "too_close_to_tell": 38}}, "r²SCAN-D4 against rev-vdW-DF2": {"on_each_member's_sign": {"agree": 11, "disagree": 0}, "on_each_pair's_order": {"agree": 29, "disagree": 0, "too_close_to_tell": 26}, "mean_difference": -23.7, "mean_absolute_difference_as_percent_of_the_mean_size": 15.4, "mean_absolute_difference_in_changes_between_members_as_percent_of_their_mean_size": 28.6}, "r²SCAN+rVV10 against rev-vdW-DF2": {"on_each_member's_sign": {"agree": 11, "disagree": 0}, "on_each_pair's_order": {"agree": 32, "disagree": 0, "too_close_to_tell": 23}, "mean_difference": -2.26, "mean_absolute_difference_as_percent_of_the_mean_size": 1.5, "mean_absolute_difference_in_changes_between_members_as_percent_of_their_mean_size": 37.9}, "PBE0-D4 against rev-vdW-DF2": {"on_each_member's_sign": {"agree": 11, "disagree": 0}, "on_each_pair's_order": {"agree": 17, "disagree": 0, "too_close_to_tell": 38}, "mean_difference": -22.4, "mean_absolute_difference_as_percent_of_the_mean_size": 14.5, "mean_absolute_difference_in_changes_between_members_as_percent_of_their_mean_size": 77.8}}}]}